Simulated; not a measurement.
{"formula": "Ni3InAl2", "space_group": "P4/mmm", "property": "barrier to an atom's migration", "of": {"atom": "Ni", "mechanism": "interstitial", "path": "the easiest that leads in all three directions"}, "method": {"name": "r²SCAN in a supercell, on paths from nudged elastic bands in the learned potential PET-MAD", "program": "The DFT code, with UPET 0.3.1 and ASE 3.30 for the paths", "known_error": ""}, "notes": ["The barrier is the least energy, above the lowest form of one isolated interstitial, at which the hops that were found join into one network in three directions. The energy to make the interstitial, its binding to other defects, and zero-point motion are left out.", "The supercell has 54 atoms and repeats every 8.8 Å, with the crystal's lattice held. The interstitial is neutral, since the crystal is a metal.", "The potential's own figures and the hops' lengths come from structures that the learned potential PET-MAD relaxed and DFT didn't. The potential was trained on r²SCAN.", "An element's sites are numbered in the order in which the structure lists them.", "The search follows a limited number of forms and hops, and can miss a lower path.", "Fixed settings of the search for hops, unless a run says otherwise: BFGS relaxes the defect's forms to 0.015 eV/Å or for 150 steps, whichever comes first. Each hop is first relaxed halfway along, in up to 5 of the roomiest ways past the atoms in between. Only hops that may bear on a barrier, and a few more, get a band, by one of those ways. Another way gets one only if its middle lies below that band's top, so a lower way can be missed. A band starts with 5 to 9 images between its ends, and has springs of 1 eV/Å² and the improved tangent. FIRE moves it to 0.3 eV/Å or for 25 steps, and then, with its top image climbing and looser limits for the others, to 0.04 eV/Å or for 80 steps. A band that passes a resting place is split there. A top image that hasn't settled is then moved on its own, by BFGS. A hop is given up if its ends relax to other places, if over 0.12 eV/Å is left on its top image, or if an atom jumps over 2.2 Å between images. In a larger cell BFGS relaxes each form and saddle to 0.01 eV/Å or for 110 steps, with a saddle kept from moving along its unstable mode, or along its band if none is found. It counts as lost there if its fastest atom's distance to one of its 4 nearest neighbours changes by over 0.3 Å. Any band still running 120 minutes into the search is stopped, and so is any relaxation at 180 minutes.", "Fixed settings of the denser bands in PET-MAD: up to 12 hops that still have no saddle, and may decide the easiest path or the barrier that was asked for, get such bands from two starts, and keep the lower. Those have 7 to 35 images between their ends, whatever number the run has set, and springs of 5 eV/Å². FIRE moves them whole for up to 250 steps, and only then do their top images climb, by BFGS. They are given up 220 minutes into the search, and in this potential the search's other two limits on time are 180 minutes longer than usual.", "Fixed settings of DFT's correction of a hop: it takes up to 10 quasi-Newton steps, which start from the potential's force constants and move no atom over 0.2 Å. They end once the next is predicted to change the energy by under 0.02 eV, or 0.06 after the last that is allowed, and that change is added. A saddle whose first forces reach 0.15 eV/Å (rms) is also tested by a step off it, if any step is left."], "caution": "Some of these results are doubtful; see the notes after them.", "structure": {"cell": {"a": 2.927, "c": 9.004}, "sites": [["Ni", "1a", 0, 0, 0], ["Ni", "2g", 0, 0, 0.3017], ["In", "1d", 0.5, 0.5, 0.5], ["Al", "2h", 0.5, 0.5, 0.1558]], "relaxed_in": "r²SCAN", "starting_structure": "a calculated one from the Alexandria database"}, "values": {"barrier_in_all_three_directions_eV": 0.98, "hops_calculated_in_DFT": [{"between": "form A and form A", "atoms_move_by_Å": [3.39, 1.05, 1.05], "saddle_above_the_lowest_form_eV": 0.98}], "energy_above_the_lowest_form_eV": {"form A": 0.0, "form B": 0.21}, "neighbours_of_the_atom_that_moves_farthest": {"at_the_limiting_saddle": "2 Ni at 2.12 Å and 4 In at 2.32 Å", "nearest_other_atom_there": "Ni at 3.38 Å"}, "by_the_learned_potential_alone": {"barrier_in_all_three_directions_without_size_correction_eV": null, "energies_along_the_limiting_hop_without_size_correction_eV": [0.01, 0.52, 0.64, 0.82, 0.94, 0.8, 0.67, 0.49, 0.0], "limiting_hop_bows_by_Å": 0.9}}, "ground_state": {"method": "r²SCAN", "program": "dft", "energy_above_hull_meV_per_atom": 39, "magnetic_order": "none"}, "notes_on_the_results": {"notes": ["As the potential relaxes it in this supercell, without DFT, the interstitial can rest in several forms. Form A is a pair of Ni atoms 2.09 Å apart, in place of one on a site of Ni2. Form B, which is 0.15 eV higher, is a pair of Ni atoms 2.08 Å apart, in place of one on a site of Ni1. Form C, which is 0.34 eV higher, is a pair of Ni atoms 2.08 Å apart, in place of one on a site of Ni1. Form D, which is 0.34 eV higher, is at (0.16, 0.50, 0.06), with 3 Al at 2.08 to 2.28 Å and 2 Ni at 2.14 Å.", "For the interstitial, DFT's energy is that of a structure which the potential relaxed and DFT didn't, since DFT's forces on it were already small. The path also needs 2 other kinds of hop, with lower saddles, which this calculation left to the potential.", "The barrier isn't corrected for the strain between the defect and its periodic copies, which is often worth 0.1 eV. The potential's correction, from a cell of 216 atoms (15.3 Å), wasn't applied, since its energies shift there against each other by up to 0.26 eV, which is more than strain would explain, so the cell's size may matter more than usual. With the larger cell's energies, the potential's own barrier would go from 0.94 to 0.75 eV. No elastic band was run there, and its forms and saddles were only relaxed again, so one of them may have turned into another.", "On the potential's interstitial and saddle, r²SCAN found forces of 0.09 eV/Å (rms). Relaxing the saddle in r²SCAN moved atoms by up to 0.14 Å. That took 1 step for the saddle.", "Of 40 candidate hops, the potential has a finished band for 16. The search dropped 24 of the 40 beforehand, for lying over about 5 eV halfway or for sliding to another resting place. With no correction for the cell's size, it has the limiting hop's top at 0.94 eV. The lowest hops that this calculation left to the potential are one from form A to form A, in which 3 atoms move together, by 1.45, 1.05 and 1.05 Å, with its top at 0.29 eV; one from form B to form D, in which 2 atoms move together, by 1.04 and 0.82 Å, at 0.37 eV; one from form C to form D, in which 2 atoms move together, by 1.03 and 0.95 Å, at 0.45 eV.", "The easiest path, which crosses the crystal in the ab plane, takes 0.22 eV with a size correction, by a calculation that rests partly on structures which only the potential relaxed.", "The potential's own barrier has no value, since the top of a hop that may decide the barrier changes from 0.94 to 0.75 eV between supercells of 54 and 216 atoms. Taken as they stand, its energies give 0.94 eV in this supercell.", "In the supercell the potential has 0.29 eV for the saddle that limits its own easiest path, and on the same structures, with no atom moved, a second potential, PET-OMat, has 0.24 eV."]}, "run_times": {"this_property": ["The learned potential PET-MAD, relaxations and nudged elastic bands for an interstitial's hops, then single points of the smaller cell in PET-OMat (55 atoms, at least 16 paths, minima and saddles relaxed again with 217 atoms): 44 min on 16 vCPUs (AMD EPYC).", "The learned potential PET-MAD, finite-difference Hessian to precondition DFT's steps, 3 runs (55 atoms): 46 to 49 s each on 4 vCPUs (AMD EPYC), summing to 2.4 min.", "r²SCAN single point, 5 runs (55 atoms, 5×5×5 k-mesh): 70 s to 2.9 min each on 16 vCPUs (Intel Xeon), summing to 8.8 min.", "Together these used 14 vCPU-hours."]}}